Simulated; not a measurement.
{"step": "H2O* + F* → HF* + OH*", "covered_by": "F*, 14 in the cell, or 12.8 a nm²", "face": "Ir(211)", "about": "Part of a network of reactions for the thermal atomic layer deposition of Ir on itself. The slab was cut from the crystal at rev-vdW-DF2's lattice (a = 3.859 Å), and is 8.5 Å thick, with its lowest 50% of atoms held. It has (111) terraces three atoms wide, between (100) steps. In rev-vdW-DF2's tests of this slab with Cl, CO and an adatom, a finer k-mesh than the energies' moved an energy of adsorption by up to 0.008 eV (0.4%), a wider cell (where the site was the same) by 0.009 eV (0.5%), and more held layers by 0.02 eV (1.2%), where the percentages are of those energies' mean size.", "method": "Plane-wave PAW DFT in our DFT code. rev-vdW-DF2 made the structures and vibrations, from starts that learned potentials proposed, and r²SCAN+rVV10, optB88-vdW and RPBE are single points on those structures. optB88-vdW is close kin to rev-vdW-DF2, so their agreement shows little. RPBE has no dispersion, so it binds large fragments too weakly, to the slab and to each other. A star marks what is adsorbed. Energies are electronic, with no zero-point energy unless they say so. PET-MAD ran with D3 dispersion. The slab is Ir72, with its lowest 36 atoms held, in a cell of 1.09 nm² by 25 Å, with a dipole correction. Its k-mesh is 2×2 shifted for structures and 3×3 shifted for energies, which are extrapolated from a Gaussian smearing of 0.2 eV. Each energy had a search for lower electronic states. rev-vdW-DF2's also tested for a magnet, and the other methods have spin only where it found one. In a bond or a structure the slab's atoms are marked (s) and the layer's (l), and z is from the slab's highest atom under the layer alone. Atoms count as bonded within 1.22 times the sum of their covalent radii plus 0.1 Å, and hollows of different stacking aren't told apart. Wavenumbers are with the slab held still, so by the reduced mass the stretch of a bond to one of its atoms is too low, by up to about half where that atom is much the lighter. The layer is held still too, so the stretch of a heavy atom's bond to one of its light atoms can be several times too low. The layer's copies are spectators, and whatever the equation names is added to them. Every structure has that same count, which stay whole on the slab but are arranged anew, and its energy is taken against the layer alone, as its own search arranged it, which needn't be the lowest way. What is added can squeeze the spectators into the rest of a small cell, which can cost more than on a wide face at this coverage. Only a metal atom that is added, bare or in a complex, may bond to spectators, and not if one of its ligands is their like. Any other bond to one counts as another species, and so as another step. Whether such a layer would form, or last at a process's temperature, isn't tested here. Each reactant and product is at its lowest found, in a cell of its own with the whole layer.", "the_layer_alone_in_rev-vdW-DF2": {"copies_by_their_bonds": {"F to 2 Ir": 8, "F to 1 Ir": 6}}, "search": "The learned potential PET-MAD began 18 scans and 40 guesses with the bonds half made, tried tops in 96 further arrangements of the spectators, and refined the lowest. DFT tried 3 of its lowest paths, and a lower one may exist. Moves between sites, of the spectators too, are taken to be faster than the step.", "known_errors": ["Against 15 barriers of small molecules on Ru, Rh, Ir and NiAl, derived from measurements (three are those of functionals that match molecular beams, one of them RPBE), the mean absolute error was 0.41 eV (46% of the mean size) in rev-vdW-DF2, 0.50 (55%) in r²SCAN+rVV10, 0.35 (39%) in optB88-vdW and 0.16 (18%) in RPBE. On average rev-vdW-DF2 put the 7 from the gas 0.56 eV (77%) too low, the 5 splittings on the surface 0.29 eV (31%) too low and the 3 recombinations 0.28 eV (22%) too high. In rev-vdW-DF2, 29 differences between them of over 0.2 eV (0.87 on average) were 58% off, and 86% had the right sign. So rev-vdW-DF2 missed our pass mark (0.2 eV and 25%, with differences under 50% off and 85% right in sign). RPBE met it. Trends between faces are barely tested. No measured case had a halogen, a precursor or a large ligand, or was on Mo or a silicide.", "That check is of clean faces. Among spectators only two values were checked, water's binding among O on Ru and CO's barrier to burning among O on Rh (with 0.44 of a layer, against the measured 0.5), and the mean absolute error was 0.18 eV (20% of the mean size) in rev-vdW-DF2, 0.33 (37%) in r²SCAN+rVV10, 0.18 (21%) in optB88-vdW and 0.27 (30%) in RPBE. These are too few for a pass.", "A lower arrangement may exist. A fragment that is no step's reactant has seldom had such a start.", "Of 161 random states and tops on covered faces, a search twice as long from another seed found one lower by over 0.1 eV for 29 (18%), by 1.12 eV at most, and only a higher one for 25. It found one for 1 of the 2 that had none.", "In 14 random cases with no spin in the narrower cells, VASP's r²SCAN+rVV10 gave the saddles' heights over their two ends within 0.008 eV of this program's on average (1.0% of their mean size), and 0.04 eV at worst."], "outcome": "The top is a saddle that was converged on DFT's forces, with a negative curvature along its mode. DFT relaxations from its two sides gave the structures before and after it. Those could stop at 0.05 eV/Å, so either may be a shelf and no true minimum.", "top_above_the_reactants_eV": {"covered": {"rev-vdW-DF2": 0.67, "r²SCAN+rVV10": 0.2, "optB88-vdW": 0.63, "RPBE": 1.03, "range": "0.83 eV, 131% of their mean size (0.47 eV without RPBE)"}, "clean": {"rev-vdW-DF2": 0.29, "r²SCAN+rVV10": 0.33, "optB88-vdW": 0.28, "RPBE": 0.39}}, "top_above_the_products_eV": {"covered": {"rev-vdW-DF2": 0.03, "r²SCAN+rVV10": 0.52, "optB88-vdW": 0.02, "RPBE": -0.4, "range": "0.92 eV, 379% of their mean size (0.50 eV without RPBE)"}, "clean": {"rev-vdW-DF2": 0.17, "r²SCAN+rVV10": 0.12, "optB88-vdW": 0.15, "RPBE": 0.31}}, "reaction_energy_eV": {"covered": {"rev-vdW-DF2": 0.64, "r²SCAN+rVV10": -0.32, "optB88-vdW": 0.62, "RPBE": 1.43, "range": "1.75 eV, 233% of their mean size (0.96 eV without RPBE)", "signs": "differ"}, "clean": {"rev-vdW-DF2": 0.12, "r²SCAN+rVV10": 0.2, "optB88-vdW": 0.13, "RPBE": 0.07}}, "rise_of_the_top_from_the_clean_face_eV": {"rev-vdW-DF2": 0.46, "r²SCAN+rVV10": 0.76, "optB88-vdW": 0.51, "RPBE": 0.66, "range": "0.30 eV, 50% of their mean size (0.30 eV without RPBE)", "signs": "agree"}, "rates": {"about": "By transition-state theory, at kT/h over the highest in free energy of the top and the two sides, with no tunnelling, diffusion or count of equivalent paths. Where two fragments meet, a constant is per site, and is to be multiplied by both coverages. The adsorbate's atoms vibrate harmonically on a rigid slab, with imaginary modes and those under 50 cm⁻¹ raised to that, which understates the entropy of what is loosely bound. They leave out the layer's own vibrations and the entropy of its arrangements.", "°C": [200, 300, 400], "forward": {"rev-vdW-DF2_zero_point_change_to_the_top_eV": -0.08, "rev-vdW-DF2_prefactor_over_the_top_at_300_°C_per_s": "1.5e+13", "log10_rate_constant_per_s": {"rev-vdW-DF2": [6.8, 7.9, 8.7], "r²SCAN+rVV10": [11.9, 12.2, 12.4], "optB88-vdW": [7.0, 8.1, 8.8], "RPBE": [-1.7, 0.9, 2.7], "range": [13.6, 11.3, 9.7], "range_without_RPBE": [5.1, 4.3, 3.7]}}, "backward": {"rev-vdW-DF2_zero_point_change_to_the_top_eV": 0.0, "rev-vdW-DF2_prefactor_over_the_top_at_300_°C_per_s": "2.9e+13", "log10_rate_constant_per_s": {"rev-vdW-DF2": [13.0, 13.1, 13.1], "r²SCAN+rVV10": [7.8, 8.9, 9.7], "optB88-vdW": [13.0, 13.1, 13.1], "RPBE": [13.0, 13.1, 13.1], "range": [5.2, 4.2, 3.4], "range_without_RPBE": [5.2, 4.2, 3.4]}}}, "in_rev-vdW-DF2": {"apart": {"H2O*": "O to 1 Ir", "F*": "F to 1 Ir", "HF*": "F to 1 Ir", "OH*": "O to 2 Ir"}, "along_the_path": {"before": {"eV_against_the_top_on_the_structures_mesh": -0.66, "parting_O1–H3_Å": 1.01, "forming_H3–F4_Å": 1.62, "bonded": "O to 1 Ir; F to 1 Ir"}, "top": {"eV_against_the_top_on_the_structures_mesh": 0.0, "parting_O1–H3_Å": 1.96, "forming_H3–F4_Å": 0.97, "bonded": "O to 1 Ir; F to 1 Ir"}, "after": {"eV_against_the_top_on_the_structures_mesh": -0.11, "parting_O1–H3_Å": 2.5, "forming_H3–F4_Å": 1.04, "bonded": "O to 1 Ir; F to 1 Ir"}}, "at_the_top": {"bonds_to_the_slab_Å": {"O1–Ir(s)": [1.95], "F4–Ir(s)": [2.24]}, "own_bonds_Å": {"O1–H2": 0.99, "H3–F4": 0.97}, "bader_charge_e": -0.21, "bader_charges_e": {"O1": -0.91, "H2": 0.61, "H3": 0.74, "F4": -0.65}, "work_function_eV": {"the_layer_alone": 7.7, "with_it": 7.94}, "wavenumbers_cm-1": "508i 161 192 227 246 312 452 564 941 1043 3199 3329", "to_the_nearest_spectators_Å": ["H2–F(l) 1.80", "H3–F(l) 1.84", "H2–F(l) 2.44"], "structure_Å": "O1 0.00 0.00 1.03; H2 -0.65 0.63 1.43; H3 1.70 -0.72 1.68; F4 2.05 -1.55 1.32; Ir(s) 0.40 0.55 -0.79; Ir(s) 2.52 -1.14 -0.83; F(l) -1.99 1.77 1.04; F(l) 2.49 0.94 1.79; F(l) 0.47 2.76 1.79"}}, "notes": ["HF* is bound differently on the clean face (no bond to the slab), so the two faces' values are of unlike states.", "On the clean face, the saddle's mode hardly changes the reacting O–H or H–F distance, so it's mainly another motion, such as a turn, a slide or an approach to the slab.", "Where a top lies below the reactants or the products, the barrier is only the rise to the higher of those."], "doubts": ["Some of these results are doubtful; see the notes after them."], "notes_on_the_results": {"doubts": ["In rev-vdW-DF2 2 of 6 starts of HF* didn't stay as they were. The lowest of those bonded to a spectator, or changed or pushed off one, 0.01 eV below the given state, which may be short-lived."]}, "run_times": ["a search for a fragment's layers with the learned potential PET-MAD (98 atoms): 3,313 s on 16 vCPUs (AMD EPYC).", "anneals by molecular dynamics, and relaxations with a learned potential, and not DFT (86 atoms): 99 s on one shared H100.", "relaxations with a learned potential, and not DFT (86 atoms): 2 s on one shared H100.", "rev-vdW-DF2 relaxation of a slab in our DFT code, 5 runs (86 atoms): 66 to 157 s each on 16 vCPUs (AMD EPYC).", "rev-vdW-DF2 single point on a slab in our DFT code, with a search for lower electronic states, 3 runs (86 to 90 atoms): 36 to 1,075 s each on 16 vCPUs (AMD EPYC, Intel Xeon).", "a search for a fragment's poses with the learned potential PET-MAD (75 atoms): 208 s on 16 vCPUs (AMD EPYC).", "a search for a step's saddles with the learned potential PET-MAD, 2 runs (76 to 90 atoms): 1,014 to 1,847 s each on 16 vCPUs (AMD EPYC, Intel Xeon).", "a search for a fragment's poses among spectators with the learned potential PET-MAD (89 atoms): 440 s on 16 vCPUs (Intel Xeon).", "rev-vdW-DF2 search for a saddle and its ends in our DFT code, with the learned potential PET-MAD choosing the steps (90 atoms): 1,604 s on 16 vCPUs (AMD EPYC).", "r²SCAN+rVV10 single point on a slab in our DFT code, with a search for lower electronic states, 2 runs (86 to 90 atoms): 168 to 187 s each on 16 vCPUs (AMD EPYC).", "optB88-vdW single point on a slab in our DFT code, with a search for lower electronic states, 2 runs (86 to 90 atoms): 54 to 60 s each on 16 vCPUs (AMD EPYC).", "RPBE single point on a slab in our DFT code, with a search for lower electronic states, 2 runs (86 to 90 atoms): 50 to 53 s each on 16 vCPUs (AMD EPYC).", "rev-vdW-DF2 force constants of an adsorbate by finite differences in our DFT code (90 atoms): 963 s on 16 vCPUs (Intel Xeon)."]}